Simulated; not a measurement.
{"formula": "Er5Au2Sb", "space_group": "I4/mcm", "property": "surface energy and work function", "of": {"face": "(0 0 1)", "termination": "half a plane of Sb, with 2 Er at 1.39 Å beneath it as cut"}, "method": {"name": "r²SCAN on a slab", "program": "our DFT code", "known_error": "In our r²SCAN tests, work functions were 0.2 eV too low on average and up to 0.7 (37 faces of 16 crystals), and five elements' mean surface energies within 21% of measurement; compounds' are untested."}, "notes": ["The surface stress is rough: in our test on one face of a metal, it went from 0.8 to 1.9 N/m with the mesh and the thickness.", "The cut leaves half of one plane on each side, and a face that ends in a whole plane can have very different values.", "The cut breaks 18.9 Er–Er (3.50 to 3.72 Å) and 15.8 Er–Sb (3.21 to 3.31 Å) bonds per nm², for the two new faces together.", "The slab is bare and stoichiometric. A learned potential (PET-OMat) chose its cut and starting positions, from which r²SCAN relaxed it. A reconstruction may have been missed, and no other thickness was tried.", "The values leave out spin–orbit coupling.", "The remaining notes are on the crystal's structure and ground state.", "Er is calculated as trivalent, with its 4f electrons held in the core, so their moment and levels are left out. Its PAW file is pslibrary's, regenerated with an added f projector that was set by agreement with VASP.", "The ground state's values with spin–orbit coupling are our DFT code's without it, plus the changes that VASP finds in r²SCAN, since our DFT code can't add it with our PAW files that hold 4f electrons in the core."], "values": {"surface_energy_J_per_m2": 0.92, "work_function_eV": 3.72, "tensile_surface_stress_averaged_over_directions_N_per_m": 0.1, "outer_atoms_move_out_from_slab_middle_A": {"Sb": -0.15}}, "structure": {"cell": {"a": 7.963, "c": 12.822}, "sites": [["Er", "4c", 0, 0, 0], ["Er", "16l", 0.1553, 0.6553, 0.1419], ["Au", "8h", 0.3624, 0.8624, 0], ["Sb", "4a", 0, 0, 0.25]], "relaxed_in": "r²SCAN", "starting_structure": "a calculated one from the Materials Project", "slab": {"atoms": 32, "thickness_A": 12.8, "surface_cell": {"a": 7.96, "b": 7.96, "gamma": 90.0}}}, "ground_state": {"method": "r²SCAN", "program": "our DFT code", "energy_above_hull_meV_per_atom": 10, "magnetic_order_without_4f_moments": "none"}, "notes_on_the_results": {"notes": ["Another cut of this face gives 0.98 J/m², as the mean of its two sides."]}, "run_times": {"this_property": ["The learned potential PET-OMat, first guess at the structure, which DFT may not use (16 atoms): 12 s on 4 vCPUs (AMD EPYC).", "The learned potential PET-OMat, screening and relaxations of candidate slabs, 3 runs (at most 112 atoms): from 61 s (1 face) to 4.9 min (13 faces) on 16 vCPUs (AMD EPYC), summing to 6.9 min.", "Our DFT code, r²SCAN relaxation in a fixed cell, 6 runs (cell with vacuum): from 27 s (32 atoms, 25 k-points, 5 steps) to 5.2 min (64 atoms, 15 k-points, 5 steps) on 16 vCPUs, summing to 14 min.", "Our DFT code, r²SCAN single point, 11 runs: from 29 s (32 atoms, 49 k-points, cell with vacuum) to 5.8 min (64 atoms, 28 k-points, cell with vacuum) on 16 vCPUs, summing to 21 min.", "Together these used 11 vCPU-hours.", "These runs were for 6 cuts of its faces together."]}}